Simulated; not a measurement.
{"formula": "CeAgAsO", "space_group": "P4/nmm", "property": "electric field gradients and quadrupole couplings", "method": {"name": "r²SCAN", "program": "dft", "known_error": "In our tests on 74 crystals, 83 quadrupole couplings of various elements lay typically 10% from the measured ones, and within 25% four times in five, though small ones can be far off."}, "notes": ["The gradients are for atoms at rest. Vzz is the tensor's principal value of largest size. A coupling is the size of eQVzz/h, for the isotope's tabulated quadrupole moment Q (Stone, IAEA, INDC(NDS)-0833, 2021).", "Spin–orbit coupling is left out, which can move the gradients at and beside Ce. In our tests it moved some heavy elements' by next to nothing, and Bi's in Bi₂Se₃ by over half.", "The remaining notes are on the crystal's structure and ground state.", "r²SCAN leaves the 4f electron of trivalent Ce at the Fermi level, which can make an insulator a metal. A partly filled 4f shell has several states in r²SCAN, and a calculation can end in one that is up to 0.1 eV per atom above the lowest.", "r²SCAN puts Cu's and Ag's filled d levels too high, so such a compound's gap is typically 0.6 to 1.1 eV too narrow, and can close."], "caution": "Some of these results are doubtful; see the notes after them.", "structure": {"origin_choice": 2, "cell": {"a": 3.991, "c": 8.946}, "sites": [["Ce", "2c", 0.25, 0.25, 0.3617], ["Ag", "2a", 0.75, 0.25, 0], ["As", "2c", 0.25, 0.25, 0.7955], ["O", "2b", 0.75, 0.25, 0.5]], "relaxed_in": "r²SCAN", "starting_structure": "a calculated one, made by putting other elements into a structure from the Materials Project or the Crystallography Open Database and relaxing it with the learned potential PET-OMat"}, "values": {"sites": {"Ce": {"Vzz_1e21_V_per_m2": null}, "Ag": {"Vzz_1e21_V_per_m2": 0.13, "asymmetry": 0.0}, "As": {"Vzz_1e21_V_per_m2": 5.4, "asymmetry": 0.0, "Vzz_axis": "along c", "isotope": "75As", "quadrupole_coupling_size_MHz": 40.6, "highest_NQR_line_MHz": 20.3}, "O": {"Vzz_1e21_V_per_m2": 0.27, "asymmetry": 0.0, "isotope": "17O", "quadrupole_coupling_size_MHz": 0.17, "highest_NQR_line_MHz": 0.051}}}, "ground_state": {"method": "r²SCAN", "program": "dft", "energy_above_hull_meV_per_atom": 0, "magnetic_order": "none"}, "notes_on_the_results": {"notes": ["In 10²¹ V/m², Vzz comes out as +9.65 (asymmetry 0.00) at Ce. That isn't given as a value, since the f shell may be partly filled, and this calculation can't be relied on for which of its orbitals are filled.", "By Löwdin's projections, As's p orbital along the axis of Vzz holds 1.30 electrons, and the two across it 1.34 each on average. These counts move charge from anions to cations, so they compare only between sites with like neighbours, and to about 0.03 electron. In our tests an imbalance of under 0.2 electron followed the gradient poorly.", "At Ag and O, a coarser mesh of k-points may change the gradient by up to a quarter, or by 0.04 × 10²¹ V/m² where it is small."]}, "run_times": {"this_property": ["r²SCAN single point with electric field gradients (8 atoms, 2,700 k-points): 47 s on 16 vCPUs (Intel Xeon).", "r²SCAN single point with electric field gradients (8 atoms, 1,210 k-points): 40 s on 4 vCPUs (AMD EPYC).", "r²SCAN single point (8 atoms, 600 k-points): 27 s on 4 vCPUs (AMD EPYC).", "Together these used 17 vCPU-minutes."]}}